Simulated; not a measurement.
{"formula": "Tl2ThTe3", "space_group": "C2/m", "property": "band gap", "method": {"name": "HSE06, without phonons or spin–orbit coupling, but for the values that name the coupling", "program": "dft", "known_error": "In our tests on 150 semiconductors to which it gave 1 to 4 eV, HSE06 missed the measured gap by 0.3 eV on average, and was up to about 1 eV too narrow in ionic ones."}, "notes": ["HSE06's band edges were sought on its k-mesh, at points where the ground state's bands lie at or near their edges, and where its own levels pointed to a narrower gap. So a place that symmetry doesn't fix is usually taken from those bands, and is only rough.", "The change that spin–orbit coupling makes to the gap is from HSE06 made self-consistent with it.", "In our tests on 16 gaps under 4 eV, HSE06 with the coupling was 0.2 eV narrower than measured on average, and it can be 1 eV narrower in an ionic crystal.", "Coordinates of k are in the reciprocal axes of the conventional cell."], "structure": {"cell": {"a": 8.065, "b": 13.786, "c": 8.372, "beta": 108.04}, "sites": [["Tl", "2a", 0, 0, 0], ["Tl", "2d", 0, 0.5, 0.5], ["Tl", "4g", 0, 0.3443, 0], ["Th", "4h", 0, 0.1687, 0.5], ["Te", "4i", 0.2139, 0, 0.7172], ["Te", "8j", 0.2422, 0.18, 0.269]], "relaxed_in": "r²SCAN+rVV10", "starting_structure": "a calculated one from the Alexandria database"}, "values": {"band_gap_eV": 1.75, "gap_type": "indirect", "valence_top_at": "zone-boundary point k = (0, 0, 0.5)", "conduction_bottom_at": "near k = (0.67, 0, −0.33)", "least_direct_gap_eV": 2.19, "least_direct_gap_at": "zone-boundary point k = (0, 0, 0.5)", "band_gap_with_spin_orbit_eV": 1.6, "least_direct_gap_with_spin_orbit_eV": 2.04}, "ground_state": {"method": "r²SCAN+rVV10", "program": "dft", "energy_above_hull_meV_per_atom": 0, "band_gap_eV": 1.58, "band_gap_with_spin_orbit_eV": 1.39, "magnetic_order": "none"}, "run_times": {"this_property": ["HSE06 single point with band energies, 2 runs (12 atoms): 21 s (8 k-points, bands at 3 k-points) and 51 s (3×3×3 k-mesh, bands at 8 k-points) on 16 vCPUs (AMD EPYC).", "HSE06+SOC single point with band energies (12 atoms, 8 k-points, bands at 3 k-points): 58 s on 32 vCPUs (Intel Xeon).", "Together these used 50 vCPU-minutes."]}}